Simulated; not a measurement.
{"formula": "Ta2VTe4", "space_group": "C2/m", "property": "relaxed structure and formation energy", "method": {"name": "r²SCAN", "program": "dft", "known_error": "On magnetic metals in our tests, it missed measured formation enthalpies by 0.08 eV per atom and volumes by 2% on average. Its competing phases and elements may have used any of our builds. Put on one zero, their energies agreed within 0.13 meV per atom in nine of ten, but about one magnetic run in fifty ended in another state."}, "notes": ["A learned potential took the relaxation's first steps, and DFT finished it. No distortion of lower symmetry was looked for, except any that an order of spins or orbitals brings, so the crystal may be unstable against one.", "The values with spin–orbit coupling rest on a further run, with no atom moved and the spins started along c. All the others leave it out.", "The hull is built from a list of measured and predicted phases of these elements, in the same method. Most of those were relaxed by a learned potential and then loosely by DFT, which in a few left the potential's cell as it was.", "In our tests the cohesive energies of 22 transition metals missed by 0.4 eV per atom on average, and a compound carries its elements' errors in proportion.", "The states at the Fermi level are averaged over about 0.1 eV.", "A label such as Te1 counts that element's sites, in the structure's order.", "The formation energy is relative to bcc Ta, bcc V and trigonal Te.", "Our list of phases has no other structure of this formula, so none was compared.", "A non-collinear magnetic order, of which none was calculated, may be lower.", "r²SCAN can give a metal moments that are too large, or that the real one lacks, and can choose the wrong order."], "caution": "Some of these results are doubtful; see the notes after them.", "values": {"formation_energy_eV_per_atom": -0.448, "energy_above_hull_meV_per_atom": 34, "cohesive_energy_eV_per_atom": 4.69, "band_gap_eV": 0.0, "states_at_fermi_level_per_eV_per_atom": 0.52, "unenhanced_sommerfeld_coefficient_mJ_per_K2_per_mol_of_atoms": 1.23, "density_g_per_cm3": 9.03, "volume_Å3_per_atom": 24.25, "magnetic_order": "antiferromagnetic", "kind_of_order_is_decided_in_this_method": true, "net_moment_μB_per_formula_unit": 0.0, "formation_energy_with_spin_orbit_eV_per_atom": -0.44, "band_gap_with_spin_orbit_eV": 0.0, "states_at_fermi_level_with_spin_orbit_per_eV_per_atom": 0.49, "dimensions_of_bonding": 3, "is_polar": false, "nearest_neighbours_Å": {"V–Te": 2.74, "Ta–Te": 2.75}, "neighbours": {"Ta": "6 Te at 2.75 to 3.10 Å, 2 Ta at 3.02 Å and 1 V at 3.47 Å [TaTe₆ octahedron, uneven bonds, angles 75 to 114°]", "V": "6 Te (2 at 2.74 and 4 at 2.86 Å) and 2 Ta at 3.47 Å [VTe₆ octahedron, angles 82 to 98°]", "Te1": "1 V at 2.74 Å and 3 Ta (2 at 2.75 and 1 at 2.76 Å)", "Te2": "2 V at 2.86 Å and 3 Ta (2 at 2.91 and 1 at 3.10 Å)"}, "shortest_distances_of_other_pairs_Å": {"V–V": 3.75}, "lowest_mixture_of_other_formulas": [{"formula": "Ta2Te3", "space_group": "C2/m", "share_of_atoms": 0.714, "formation_energy_eV_per_atom": -0.421, "structure_is_from": "the Materials Project"}, {"formula": "VTe", "space_group": "P6_3/mmc", "share_of_atoms": 0.286, "formation_energy_eV_per_atom": -0.635, "structure_is_from": "the Materials Project"}], "energy_above_that_mixture_meV_per_atom": 34}, "structure": {"cell": {"a": 14.913, "b": 3.746, "c": 6.752, "beta": 115.82}, "sites": [["Ta", "4i", 0.2549, 0, 0.3299], ["V", "2a", 0, 0, 0], ["Te", "4i", 0.1003, 0, 0.4503], ["Te", "4i", 0.3588, 0, 0.0198]], "relaxed_in": "r²SCAN", "before_relaxation": {"source": "a calculated one from the Alexandria database", "space_group": "C2/m", "cell": {"a": 14.86, "b": 3.71, "c": 6.772, "beta": 115.56}, "sites": [["Ta", "4i", 0.2551, 0, 0.3291], ["V", "2a", 0, 0, 0], ["Te", "4i", 0.0979, 0, 0.4452], ["Te", "4i", 0.3595, 0, 0.0241]]}}, "notes_on_the_results": {"notes": ["Through its 6 Te, Ta shares a face with 1 V, edges with 6 Ta, and corners with 6 V. Through its 6 Te, V shares faces with 2 Ta, edges with 2 V, and corners with 12 Ta.", "In its magnetic order, a distortion shifts atoms by up to 0.01 Å, which is averaged out in the structure that is given."]}, "run_times": {"relaxation_and_ground_state": ["The learned potential PET-OMat, first guess at the structure, which DFT may not use (7 atoms): 9 s on 4 vCPUs (AMD EPYC).", "r²SCAN single point, 2 runs (7 atoms): 23 s (60 k-points, spin-polarised) and 31 s (288 k-points, light settings) on 4 vCPUs (Intel Xeon).", "r²SCAN single point, 13 runs (spin-polarised): from 10 s (7 atoms, 360 k-points, light settings) to 1.7 min (14 atoms, 320 k-points) on 16 vCPUs (Intel Xeon), summing to 5.4 min.", "r²SCAN relaxation, 2 runs (spin-polarised): 31 s (7 atoms, 288 k-points, 7 steps) and 51 s (14 atoms, 120 k-points, 6 steps) on 16 vCPUs (Intel Xeon).", "r²SCAN single point with band energies (14 atoms, 320 k-points, bands at 409 k-points, spin-polarised): 3.4 min on 16 vCPUs (Intel Xeon).", "r²SCAN single point with density of states (14 atoms, 64 k-points, 512-point k-mesh for the density of states, spin-polarised): 50 s on 16 vCPUs (Intel Xeon).", "r²SCAN+SOC single point with density of states (14 atoms, 64 k-points, 512-point k-mesh for the density of states): 7.0 min on 16 vCPUs (Intel Xeon).", "Together these used 4.9 vCPU-hours."]}}